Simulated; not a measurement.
{"formula": "Ti(SO3)2", "space_group": "P2_1/c", "property": "relaxed structure and formation energy", "method": {"name": "r²SCAN+U (U = 1.4 eV on Ti)", "program": "dft", "known_error": "On oxides and halides with a U in our tests, it missed measured formation enthalpies by 0.03 eV per atom and volumes by 1% on average. Its competing phases and elements may have used any of our builds. Put on one zero, their energies agreed within 0.13 meV per atom in nine of ten, but about one magnetic run in fifty ended in another state."}, "notes": ["A learned potential took the relaxation's first steps, and DFT finished it. No distortion of lower symmetry was looked for, except any that an order of spins or orbitals brings, so the crystal may be unstable against one.", "The hull is built from a list of measured and predicted phases of these elements, in the same method. Most of those were relaxed by a learned potential and then loosely by DFT, which in a few left the potential's cell as it was.", "The energies of the metals with a U, and of O₂, F₂ and Cl₂, each have a shift that is fitted to measured formation enthalpies.", "A label such as O1 counts that element's sites, in the structure's order.", "The formation energy is relative to Ti's fitted energy, orthorhombic S₈ and O₂'s fitted energy.", "Our list of phases has no other structure of this formula, so none was compared.", "In our tests on oxides, the gap in r²SCAN with a U missed measured ones by 0.5 eV on average, and was about as often too wide as too narrow."], "values": {"formation_energy_eV_per_atom": -1.911, "energy_above_hull_meV_per_atom": 62, "band_gap_eV": 2.28, "gap_is_direct": false, "least_direct_gap_eV": 2.31, "density_g_per_cm3": 2.9, "volume_Å3_per_atom": 13.24, "magnetic_order": "none", "dimensions_of_bonding": 3, "is_polar": false, "nearest_neighbours_Å": {"S–O": 1.52, "Ti–O": 1.92}, "neighbours": {"Ti": "6 O (2 at 1.92, 2 at 1.96 and 2 at 1.98 Å) [TiO₆ octahedron]", "S": "3 O (1 at 1.52 and 2 at 1.54 Å)", "O1": "1 S at 1.52 Å and 1 Ti at 1.98 Å (S–O–Ti 145°)", "O2": "1 S at 1.54 Å and 1 Ti at 1.92 Å (S–O–Ti 152°)", "O3": "1 S at 1.54 Å and 1 Ti at 1.96 Å (S–O–Ti 132°)"}, "lowest_mixture_of_other_formulas": [{"formula": "TiO(SO4)", "space_group": "C2/c", "share_of_atoms": 0.518, "formation_energy_eV_per_atom": -2.274, "structure_is_from": "the Materials Project"}, {"formula": "Ti(SO4)2", "space_group": "P-3", "share_of_atoms": 0.407, "formation_energy_eV_per_atom": -1.949, "structure_is_from": "our own calculations"}, {"formula": "S", "share_of_atoms": 0.074}], "energy_above_that_mixture_meV_per_atom": 62}, "structure": {"cell": {"a": 4.69, "b": 8.009, "c": 6.809, "beta": 111.29}, "sites": [["Ti", "2a", 0, 0, 0], ["S", "4e", 0.3538, 0.1366, 0.6832], ["O", "4e", 0.1263, 0.0449, 0.7573], ["O", "4e", 0.2433, 0.1803, 0.1608], ["O", "4e", 0.3509, 0.6503, 0.6195]], "relaxed_in": "r²SCAN+U (U = 1.4 eV on Ti)", "before_relaxation": {"source": "a guess, made by putting other elements into another crystal's structure, and relaxing or resizing it with learned potentials", "space_group": "P2_1/c", "cell": {"a": 4.762, "b": 7.992, "c": 7.029, "beta": 113.41}, "sites": [["Ti", "2a", 0, 0, 0], ["S", "4e", 0.346, 0.1379, 0.6945], ["O", "4e", 0.1184, 0.0571, 0.7704], ["O", "4e", 0.2488, 0.1762, 0.1687], ["O", "4e", 0.3517, 0.6507, 0.6111]]}}, "notes_on_the_results": {"notes": ["Through its 6 O, Ti shares corners with 6 S. Through its 3 O, S shares corners with 3 Ti.", "No moments survive from a start with parallel spins.", "Occupations of the d shells' natural orbitals, out of 1 for each spin, with U = 1.4 eV on Ti: Ti, 0.28, 0.27, 0.17, 0.16 × 2 in both spins.", "The band gap is indirect, from Γ to the zone-boundary point k = (0.5, 0, 0). The least direct gap lies at Γ. Here k is in the reciprocal axes of the conventional cell."]}, "run_times": {"relaxation_and_ground_state": ["The learned potential PET-MAD, first guess at the structure, which DFT may not use (18 atoms): 18 s on 4 vCPUs (AMD EPYC).", "r²SCAN+U single point (18 atoms, 40 k-points, spin-polarised): 19 s on 4 vCPUs (AMD EPYC).", "r²SCAN+U single point (18 atoms, 162 k-points): 7 s on 16 vCPUs (AMD EPYC).", "r²SCAN+U relaxation (18 atoms, 40 k-points, 8 steps): 11 s on 16 vCPUs (AMD EPYC).", "r²SCAN+U single point with band energies, 2 runs (18 atoms, 162 k-points): 8 s (bands at 19 k-points) and 13 s (bands at 103 k-points) on 16 vCPUs (AMD EPYC).", "Together these used 13 vCPU-minutes."]}}